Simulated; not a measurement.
{"formula": "MnAmI6", "space_group": "C2/m", "property": "Bader charges", "method": {"name": "r²SCAN+U+rVV10 (U = 1.7 eV on Mn), with Bader's analysis of the density", "program": "our DFT code", "known_error": "In our tests on over 100 crystals, our DFT code's and VASP's mean charges of an element differed by 0.01 e in the median, and by about 0.3 e at most, in perchlorates, where our DFT code's match a calculation with all the electrons."}, "notes": ["A Bader charge is not an oxidation state: in a salt it's usually smaller, and in an alloy it also counts how the atoms share the space.", "Our own script averages the atoms' charges, and gives any maximum of the density on a bond between two like atoms of a non-metal or metalloid to those atoms.", "Electrons between the atoms, as in an electride, count as an atom's unless the density has a maximum there.", "The values leave out spin–orbit coupling.", "The remaining notes are on the crystal's structure and ground state.", "Nearly all the compounds of Am from which the hull is built are copies of like elements' compounds, so a missing competing phase is likelier than usual.", "A partly filled 5f shell has several states in r²SCAN, and a calculation can end in one that is up to 0.1 eV per atom above the lowest, with another gap and another ranking of the magnetic orders. An order of the 5f electrons can distort a crystal far more here than it really does: in our tests it strained a cubic one by 3.5%. In our tests against measurement, r²SCAN bound trivalent americium too weakly, by about 0.8 eV for each Am atom, and tetravalent by 0.4. So it can make americium divalent where it really isn't.", "The ground state's moments on americium are the spins alone, without the orbital moments that spin–orbit coupling brings. In trivalent americium, the usual kind, the orbital moment cancels the spin, so americium may really have no moment.", "r²SCAN puts the filled 5f levels of americium too high and the empty ones too low, which can close a gap.", "r²SCAN+U+rVV10 can choose the wrong magnetic order, or give one to a crystal that really has none."], "caution": "The crystal's structure or ground state is in some doubt; see the notes after the results.", "values": {"mean_charges_e": {"Mn": 1.19, "Am": 1.68, "I": -0.48}, "mean_basin_volumes_Å3": {"Mn": 13.2, "Am": 21.4, "I": 47.2}}, "structure": {"cell": {"a": 7.086, "b": 12.281, "c": 7.342, "beta": 89.65}, "sites": [["Mn", "2a", 0, 0, 0], ["Am", "2c", 0, 0, 0.5], ["I", "4i", 0.3279, 0, 0.7648], ["I", "8j", 0.1639, 0.1642, 0.2342]], "relaxed_in": "r²SCAN+U+rVV10 (U = 1.7 eV on Mn)", "starting_structure": "a guess, made by putting other elements into another crystal's structure, with its cell estimated from like compounds, by learned potentials and a fit to DFT's volumes"}, "ground_state": {"method": "r²SCAN+U+rVV10", "program": "our DFT code", "energy_above_hull_meV_per_atom": 93, "magnetic_order": "antiferromagnetic", "kind_of_order_is_decided_in_this_method": false}, "notes_on_the_results": {"notes": ["The remaining notes are on the crystal's structure and ground state.", "The crystal's structure is within 0.1 Å of space group P-31m.", "The starting and relaxed structures are both distorted forms of one more symmetric crystal, but about different axes of it. The given structure, and any values by direction, are those of one domain of that distortion. A mixture of domains, or warmth, could average the distortion out.", "The crystal comes out as a metal with its U, which suits insulators: a U favours moments, and an order of charges or orbitals that would open a gap can be missed."]}, "run_times": {"this_property": ["Our DFT code, r²SCAN+U+rVV10 single point with Bader charges (16 atoms, 144 k-points, spin-polarised): 3.9 min on 16 vCPUs (Intel Xeon)."]}}